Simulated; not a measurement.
{"formula": "YAu7Zn5", "space_group": "Imm2", "property": "Mössbauer parameters", "of": {"nucleus": "197Au"}, "method": {"name": "r²SCAN", "program": "dft", "known_error": "Those of linear gold(I) were 11 to 38% too small, and those of square-planar gold(III) up to 1.9 mm/s off, most of all where the measured one is near zero."}, "notes": ["Spin–orbit coupling is left out, which can move the gradients at and beside Au. In our tests it moved some heavy elements' by next to nothing, and Bi's in Bi₂Se₃ by over half.", "Where the asymmetry is near 1, the signs and Vzz's axis say little.", "The line was fitted to shifts from −1.47 to +2.45 mm/s, so one outside that range may be further off."], "caution": "Some of these results are doubtful; see the notes after them.", "structure": {"cell": {"a": 5.228, "b": 9.299, "c": 9.084}, "sites": [["Y", "2a", 0, 0, 0], ["Au", "2a", 0, 0, 0.3319], ["Au", "2a", 0, 0, 0.6593], ["Au", "2b", 0, 0.5, 0.2821], ["Au", "4d", 0, 0.3088, 0.5217], ["Au", "4d", 0, 0.3387, 0.0045], ["Zn", "2b", 0, 0.5, 0.7445], ["Zn", "8e", 0.2483, 0.2505, 0.2641]], "relaxed_in": "r²SCAN", "starting_structure": "a calculated one from the Alexandria database"}, "values": {"sites": {"Au1": {"isomer_shift_mm_per_s": null, "quadrupole_splitting_mm_per_s": 0.94, "Vzz_1e21_V_per_m2": 8.61, "asymmetry": 0.4, "Vzz_axis": "along c (along its bonds to Au and Y)"}, "Au2": {"isomer_shift_mm_per_s": null, "quadrupole_splitting_mm_per_s": 1.08, "Vzz_1e21_V_per_m2": 9.26, "asymmetry": 0.78, "Vzz_axis": "along c (along its bonds to Au and Y)"}, "Au3": {"isomer_shift_mm_per_s": null, "quadrupole_splitting_mm_per_s": 0.7, "Vzz_1e21_V_per_m2": 5.81, "asymmetry": 0.95, "Vzz_axis": "along a"}, "Au4": {"isomer_shift_mm_per_s": null, "quadrupole_splitting_mm_per_s": -1.38, "Vzz_1e21_V_per_m2": -12.5, "asymmetry": 0.51, "Vzz_axis": "at 30° to its shortest bond (to Zn)"}, "Au5": {"isomer_shift_mm_per_s": null, "quadrupole_splitting_mm_per_s": -0.68, "Vzz_1e21_V_per_m2": -6.09, "asymmetry": 0.55, "Vzz_axis": "towards a neighbouring Au"}}}, "ground_state": {"method": "r²SCAN", "program": "dft", "energy_above_hull_meV_per_atom": 15, "magnetic_order": "none"}, "notes_on_the_results": {"notes": ["The parameters are for atoms at rest. Velocities are for the γ ray of 77.3 keV. The splitting has the sign of eQVzz, for the ground level's tabulated quadrupole moment Q of +547 mb (Stone, IAEA, INDC(NDS)-0833, 2021). A site's number counts its element's sites in the structure's order.", "At Au1 the isomer shift comes out as +3.50 mm/s.", "At Au1, a coarser mesh of k-points changes the quadrupole splitting by 0.06 mm/s.", "At Au2 the isomer shift comes out as +1.48 mm/s.", "At Au3 the isomer shift comes out as +1.67 mm/s.", "At Au4 the isomer shift comes out as +2.65 mm/s.", "At Au5 the isomer shift comes out as +1.85 mm/s.", "At Au5, a coarser mesh of k-points changes the quadrupole splitting by 0.05 mm/s.", "By Löwdin's projections in the DFT code, Au1's d orbitals hold 9.76 electrons, and dxy + dx²−y² − (dxz + dyz)/2 − dz² is +0.01, with z along the axis of Vzz; Au2's d orbitals hold 9.77 electrons, and dxy + dx²−y² − (dxz + dyz)/2 − dz² is +0.02, with z along the axis of Vzz; Au4's d orbitals hold 9.74 electrons, and dxy + dx²−y² − (dxz + dyz)/2 − dz² is +0.02, with z along the axis of Vzz. These counts move charge from anions to cations, so they compare only between sites with like neighbours, and to about 0.03 electron. A positive imbalance makes Vzz more positive, but uneven p orbitals, which aren't counted, often outweigh it.", "The isomer shift is against a source in Pt, from the density at the nucleus by a straight line that is fitted to the measured shifts of 12 sites. It misses those by nearly a fifth of their range, so the shift isn't given as a value."]}, "run_times": {"this_property": ["r²SCAN single point with electric field gradients (13 atoms, 864 k-points): 2.0 min on 4 vCPUs (Intel Xeon).", "r²SCAN single point with electric field gradients on a coarser k-mesh as a check (13 atoms, 384 k-points): 52 s on 4 vCPUs (Intel Xeon).", "r²SCAN single point (13 atoms, 384 k-points): 31 s on 16 vCPUs (Intel Xeon).", "Together these used 20 vCPU-minutes."]}}